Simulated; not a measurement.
{"formula": "Mg4SnBi", "space_group": "C2/c", "property": "Bader charges", "method": {"name": "r²SCAN, with Bader's analysis of the density", "program": "our DFT code", "known_error": "In our tests on over 100 crystals, our DFT code's and VASP's mean charges of an element differed by 0.01 e in the median, and by about 0.3 e at most, in perchlorates, where our DFT code's match a calculation with all the electrons."}, "notes": ["Sites are numbered by element in the order of the structure's list, and are given only where an element's atoms differ by 0.05 e or more.", "A Bader charge is not an oxidation state: in a salt it's usually smaller, and in an alloy it also counts how the atoms share the space.", "Our own script averages the atoms' charges, and gives any maximum of the density on a bond between two like atoms of a non-metal or metalloid to those atoms.", "Electrons between the atoms, as in an electride, count as an atom's unless the density has a maximum there.", "The values leave out spin–orbit coupling."], "values": {"mean_charges_e": {"Mg": 1.39, "Sn": -3.15, "Bi": -2.41}, "charges_of_unlike_sites_e": {"Mg1": 1.45, "Mg2": 1.33}, "mean_basin_volumes_Å3": {"Mg": 9.5, "Sn": 59.4, "Bi": 57.9}}, "structure": {"cell": {"a": 10.02, "b": 10.267, "c": 7.847, "beta": 129.62}, "sites": [["Mg", "8f", 0.1176, 0.1167, 0.4985], ["Mg", "8f", 0.1768, 0.3651, 0.7645], ["Sn", "4e", 0, 0.8706, 0.25], ["Bi", "4e", 0, 0.3782, 0.25]], "relaxed_in": "r²SCAN", "starting_structure": "a calculated one from the Alexandria database"}, "ground_state": {"method": "r²SCAN", "program": "our DFT code", "energy_above_hull_meV_per_atom": 129, "magnetic_order": "none"}, "run_times": {"this_property": ["Our DFT code, r²SCAN single point with Bader charges (12 atoms, 288 k-points): 26 s on 16 vCPUs (Intel Xeon)."]}}